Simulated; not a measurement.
{"formula": "MgRh2Zn", "space_group": "Fm-3m", "property": "plasma frequency and Fermi velocity", "method": {"name": "r²SCAN", "program": "The DFT code and BoltzTraP2 26.3.1", "known_error": "In our tests on 28 metals, its plasma frequencies missed the measured ones by 13% in the median and were mostly too high, most of all in the magnets Fe and FeSn, at 1.7 and 2.6 times the measured."}, "notes": ["BoltzTraP2 interpolated the bands from 286 irreducible k-points. The sums over the Fermi surface are at 300 K, without spin–orbit coupling. The plasma frequency is Drude's, unscreened. All electrons are taken to have one mean free path λ, which isn't calculated. Correlations that make electrons heavier are left out."], "structure": {"cell": {"a": 6.063}, "sites": [["Mg", "4a", 0, 0, 0], ["Rh", "8c", 0.25, 0.25, 0.25], ["Zn", "4b", 0.5, 0.5, 0.5]], "relaxed_in": "r²SCAN", "starting_structure": "a calculated one from the Open Quantum Materials Database"}, "values": {"plasma_frequency_eV": 7.09, "rms_fermi_velocity_1e5_m_per_s": 7.56, "resistivity_times_mean_free_path_1e-16_ohm_m2": 7.5}, "ground_state": {"method": "r²SCAN", "program": "dft", "energy_above_hull_meV_per_atom": 7, "magnetic_order": "none"}, "notes_on_the_results": {"notes": ["On their own k-mesh, these sums have 0.47 states per eV and atom at the Fermi level.", "The remaining notes are on the crystal's structure and ground state.", "The crystal lies 7 meV per atom above another structure of this formula, one from OQMD in space group P4/mmm."]}, "run_times": {"this_property": ["r²SCAN single point with band energies, 5 runs (4 atoms, 9×9×9 k-mesh): from 5 s (bands at 56 k-points) to 10 s (bands at 320 k-points) on 4 vCPUs (AMD EPYC), summing to 36 s.", "BoltzTraP2, band interpolation and Boltzmann transport, 3 runs (4 atoms, 6 bands): from 12 s (56 irreducible k-points) to 13 s (286 irreducible k-points) on 4 vCPUs (Intel Xeon), summing to 37 s.", "Together these used 4.9 vCPU-minutes."]}}